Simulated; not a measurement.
{"material": "amorphous Ta₀.₇In₀.₃O₂.₂ on GaN", "family": "amorphous insulators on GaN and silicon carbide", "design": {"channel": "GaN", "host": "Ta", "guest": "In", "share": 0.3, "nitrogen": 0}, "what": "one cell of amorphous Ta₀.₇In₀.₃O₂.₂", "formula": "In9Ta21O66", "method": "Quenched from the melt with the learned potential PET-MAD, which also gave the vibrations, and relaxed with its cell in r²SCAN (our DFT code). The gap with vibrations is from one snapshot, so its difference from the gap at rest is noisy. A gap is at Γ. It passes over one filled level for every 20 anions, and up to as many empty ones that are spread over fewer than ten atoms. The optical permittivity is from r²SCAN in VASP.", "check_against_measurements": {"summary": "Barriers for holes were compared with 18 photoemission values from three groups, mostly of simple oxides on GaN. A change of insulator within one group's values was 0.63 eV off, against 1.03 eV for predicting no change, but among the metal oxides alone it was hardly better than predicting no change. Barriers for electrons failed the same check (1.6 eV off, no better than no change), and oxynitrides, the interface's own dipole and the other properties are unchecked.", "properties": {"barrier for holes": {"bar": "missed, with an error in a change of 0.63 eV, where 0.5 was allowed and predicting no change gives 1.03", "least_change_taken_as_resolved": "0.65 eV"}}, "failed": {"barrier for electrons": "an error in a change of 1.63 eV, against a bar of 0.50 and 1.60 for predicting no change"}}, "known_limit": "Against 12 measured cases on GaN and SiC, ten of this method's conduction edges were within about 0.8 eV, as often high as low. MgO's was about 3 eV too low, and that of an oxide of Al and Ti 1.5 eV too high. So a change in the barrier for electrons between insulators was no better than predicting none.", "caveats": ["By our own rule, a cell is partly crystallised if its cations' strongest Bragg peak is over half a perfect crystal's. Glassy ones have 0.15 to 0.4 of it, and some lie between.", "The hybrid's gaps of these glasses can miss those of real films by about 2 eV either way. Silica's is 9.9 eV against a measured 8.9 (Afanas'ev and Stesmans, 2000), and MgO's barriers on GaN are 2.3 eV for holes and 0.1 for electrons, against a measured 1.2 and 2.8 (Supardan and colleagues, 2019)."], "quench_ps": 14.1, "partly_crystallised": false, "density_g_cm3": 6.708, "optical_permittivity_zz": 3.802, "gap_ev": {"r2scan": 3.531, "hse06": 4.607, "dielectric_dependent_pbe0": 5.488, "dielectric_dependent_pbe0_with_vibrations": 5.354}, "cations": {"In": {"anions_around": 5.111, "median_bond_angstrom": 2.122}, "Ta": {"anions_around": 5.524, "median_bond_angstrom": 1.951}}, "largest_force_left_ev_angstrom": 0.024, "structure_from_learned_potential": {"lattice_angstrom": [[11.323, 0.0, 0.0], [0.0, 11.323, 0.0], [0.0, 0.0, 11.323]], "sites_fractional": [["Ta", 0.433, 0.7296, 0.2178], ["O", 0.2573, 0.7857, 0.2362], ["Ta", 0.9469, 0.823, 0.795], ["O", 0.9509, 0.2038, 0.7522], ["O", 0.0915, 0.8284, 0.3864], ["O", 0.4409, 0.796, 0.3772], ["Ta", 0.0529, 0.9307, 0.5166], ["In", 0.8929, 0.2922, 0.5923], ["Ta", 0.329, 0.5347, 0.9596], ["Ta", 0.791, 0.5956, 0.8492], ["Ta", 0.5293, 0.8301, 0.5115], ["Ta", 0.7092, 0.5606, 0.5327], ["Ta", 0.6535, 0.9557, 0.1861], ["O", 0.2325, 0.3246, 0.3917], ["O", 0.6552, 0.9787, 0.0135], ["O", 0.2467, 0.6982, 0.5235], ["O", 0.5754, 0.1295, 0.1749], ["O", 0.4466, 0.9572, 0.578], ["In", 0.3232, 0.9892, 0.7058], ["O", 0.4748, 0.1992, 0.4879], ["O", 0.492, 0.866, 0.1531], ["O", 0.8402, 0.5467, 0.4438], ["O", 0.9597, 0.3168, 0.4131], ["O", 0.8569, 0.9582, 0.7543], ["O", 0.42, 0.3968, 0.9276], ["O", 0.2033, 0.109, 0.796], ["Ta", 0.5656, 0.038, 0.8876], ["O", 0.0952, 0.5626, 0.3517], ["O", 0.7535, 0.6179, 0.6852], ["Ta", 0.4925, 0.1314, 0.3339], ["O", 0.4516, 0.294, 0.2437], ["O", 0.893, 0.4607, 0.8788], ["O", 0.571, 0.4557, 0.4886], ["O", 0.0153, 0.4045, 0.6763], ["O", 0.0109, 0.4155, 0.1393], ["Ta", 0.1168, 0.313, 0.0741], ["O", 0.4611, 0.7251, 0.6233], ["O", 0.1876, 0.9829, 0.5794], ["O", 0.7246, 0.6066, 0.0092], ["O", 0.6486, 0.2535, 0.3593], ["Ta", 0.1235, 0.2485, 0.7346], ["O", 0.1661, 0.5458, 0.9417], ["O", 0.0041, 0.8202, 0.6333], ["O", 0.0776, 0.3375, 0.9051], ["In", 0.408, 0.2541, 0.0658], ["O", 0.222, 0.3733, 0.7542], ["O", 0.8001, 0.014, 0.2287], ["In", 0.1373, 0.0411, 0.9631], ["O", 0.0861, 0.2216, 0.2246], ["O", 0.0529, 0.894, 0.8919], ["Ta", 0.1945, 0.6856, 0.3703], ["O", 0.7354, 0.1769, 0.5716], ["O", 0.6517, 0.4848, 0.8392], ["O", 0.3765, 0.6133, 0.8247], ["O", 0.8128, 0.2394, 0.1313], ["O", 0.7342, 0.4541, 0.2272], ["O", 0.087, 0.9789, 0.1299], ["Ta", 0.1029, 0.2298, 0.3993], ["O", 0.3345, 0.5956, 0.3165], ["O", 0.6859, 0.904, 0.5504], ["O", 0.2418, 0.1786, 0.0418], ["O", 0.8063, 0.7646, 0.871], ["Ta", 0.7667, 0.0189, 0.6269], ["O", 0.6407, 0.6974, 0.4724], ["Ta", 0.3052, 0.6904, 0.6873], ["Ta", 0.6753, 0.3004, 0.1923], ["O", 0.1693, 0.5927, 0.7071], ["O", 0.2546, 0.8246, 0.752], ["In", 0.2039, 0.9608, 0.2634], ["O", 0.7454, 0.3931, 0.5979], ["O", 0.4895, 0.182, 0.9156], ["In", 0.3352, 0.4239, 0.2857], ["O", 0.1126, 0.2122, 0.5707], ["In", 0.9352, 0.4827, 0.2982], ["In", 0.8822, 0.2739, 0.9158], ["O", 0.4315, 0.9559, 0.8567], ["O", 0.0854, 0.0589, 0.379], ["Ta", 0.6044, 0.3005, 0.5396], ["O", 0.9683, 0.6433, 0.8029], ["O", 0.2652, 0.4005, 0.1083], ["O", 0.0022, 0.1689, 0.012], ["O", 0.7118, 0.2406, 0.8726], ["O", 0.5919, 0.3412, 0.0532], ["O", 0.6401, 0.0409, 0.744], ["Ta", 0.5807, 0.3413, 0.861], ["O", 0.9145, 0.0258, 0.5367], ["O", 0.8823, 0.6345, 0.2116], ["O", 0.5624, 0.6266, 0.2299], ["Ta", 0.7274, 0.6314, 0.1694], ["Ta", 0.0693, 0.5007, 0.802], ["In", 0.9465, 0.0962, 0.1747], ["O", 0.5427, 0.3053, 0.6991], ["O", 0.3781, 0.6349, 0.0774], ["O", 0.7122, 0.7994, 0.1863], ["O", 0.3449, 0.0701, 0.3], ["O", 0.5805, 0.9874, 0.3471]]}, "structure_after_r2scan": {"lattice_angstrom": [[11.29, -0.051, -0.063], [-0.051, 11.474, -0.239], [-0.063, -0.239, 11.259]], "sites_fractional": [["Ta", 0.429, 0.7311, 0.2033], ["O", 0.2574, 0.7898, 0.2311], ["Ta", 0.9412, 0.8254, 0.7865], ["O", 0.9684, 0.1981, 0.737], ["O", 0.0887, 0.8299, 0.3779], ["O", 0.4521, 0.7923, 0.3685], ["Ta", 0.0448, 0.929, 0.5114], ["In", 0.892, 0.2929, 0.5932], ["Ta", 0.3234, 0.5256, 0.9456], ["Ta", 0.794, 0.5999, 0.8536], ["Ta", 0.5276, 0.8105, 0.5137], ["Ta", 0.7068, 0.5513, 0.5388], ["Ta", 0.6497, 0.9597, 0.1811], ["O", 0.236, 0.3371, 0.3823], ["O", 0.655, 0.9788, 0.0088], ["O", 0.2454, 0.7045, 0.5169], ["O", 0.5732, 0.1327, 0.1716], ["O", 0.4406, 0.9331, 0.5827], ["In", 0.3168, 0.9824, 0.7076], ["O", 0.4732, 0.1902, 0.4938], ["O", 0.4872, 0.866, 0.1435], ["O", 0.8459, 0.5246, 0.4638], ["O", 0.9724, 0.3057, 0.4264], ["O", 0.8484, 0.9574, 0.7473], ["O", 0.4266, 0.3941, 0.936], ["O", 0.2093, 0.1171, 0.7995], ["Ta", 0.564, 0.036, 0.8842], ["O", 0.0934, 0.5652, 0.3506], ["O", 0.7426, 0.6188, 0.691], ["Ta", 0.4893, 0.1369, 0.3308], ["O", 0.4552, 0.3004, 0.241], ["O", 0.8964, 0.4633, 0.8618], ["O", 0.5655, 0.4486, 0.5029], ["O", 0.0312, 0.3938, 0.676], ["O", 0.0065, 0.4165, 0.1478], ["Ta", 0.1133, 0.3144, 0.081], ["O", 0.4617, 0.7014, 0.6171], ["O", 0.1752, 0.9797, 0.5887], ["O", 0.7596, 0.6075, 0.0231], ["O", 0.6422, 0.2583, 0.3677], ["Ta", 0.1403, 0.2569, 0.7335], ["O", 0.1588, 0.5551, 0.942], ["O", 0.992, 0.8182, 0.6221], ["O", 0.0749, 0.3397, 0.9107], ["In", 0.4087, 0.253, 0.0627], ["O", 0.2314, 0.3878, 0.7793], ["O", 0.7996, 0.0112, 0.2228], ["In", 0.1331, 0.0483, 0.9604], ["O", 0.0867, 0.2216, 0.2263], ["O", 0.0518, 0.9025, 0.8774], ["Ta", 0.1915, 0.689, 0.3626], ["O", 0.7316, 0.1745, 0.5754], ["O", 0.6544, 0.4897, 0.8539], ["O", 0.374, 0.5996, 0.8131], ["O", 0.8156, 0.2412, 0.1672], ["O", 0.7312, 0.461, 0.2397], ["O", 0.0825, 0.9835, 0.1243], ["Ta", 0.1176, 0.2303, 0.4027], ["O", 0.3305, 0.6032, 0.3031], ["O", 0.6802, 0.8967, 0.5417], ["O", 0.2392, 0.1831, 0.0441], ["O", 0.8044, 0.7687, 0.8701], ["Ta", 0.7596, 0.016, 0.62], ["O", 0.6452, 0.6816, 0.4669], ["Ta", 0.3022, 0.6816, 0.6808], ["Ta", 0.6749, 0.3059, 0.2044], ["O", 0.1614, 0.5908, 0.697], ["O", 0.2594, 0.8157, 0.7516], ["In", 0.2001, 0.9617, 0.2583], ["O", 0.743, 0.3885, 0.6117], ["O", 0.4971, 0.1815, 0.915], ["In", 0.3409, 0.4322, 0.2803], ["O", 0.1601, 0.2184, 0.5713], ["In", 0.93, 0.4845, 0.3054], ["In", 0.8947, 0.2744, 0.8961], ["O", 0.4257, 0.9576, 0.8596], ["O", 0.0913, 0.0602, 0.3829], ["Ta", 0.5996, 0.2957, 0.5518], ["O", 0.9668, 0.6489, 0.8008], ["O", 0.2599, 0.4049, 0.1045], ["O", 0.9943, 0.1711, 0.0112], ["O", 0.722, 0.2453, 0.8682], ["O", 0.6042, 0.3386, 0.0552], ["O", 0.6326, 0.0387, 0.7372], ["Ta", 0.5898, 0.3441, 0.872], ["O", 0.906, 0.0215, 0.5278], ["O", 0.8721, 0.6473, 0.2541], ["O", 0.5561, 0.625, 0.2151], ["Ta", 0.7276, 0.6393, 0.1818], ["Ta", 0.0677, 0.5065, 0.8025], ["In", 0.9439, 0.1007, 0.1759], ["O", 0.5385, 0.3051, 0.7096], ["O", 0.3738, 0.633, 0.0613], ["O", 0.7045, 0.8026, 0.1874], ["O", 0.3386, 0.079, 0.2936], ["O", 0.5768, 0.9978, 0.339]]}, "run_times": ["r²SCAN and HSE06 on the channel's crystal in our DFT code (4 atoms): 11 s on 16 vCPUs (Intel Xeon).", "melt, quench and vibrations of the glass with PET-MAD, 6 runs (96 atoms): 2,368 to 2,606 s each on 4 vCPUs (AMD EPYC).", "r²SCAN relaxation of the glass in our DFT code, 6 runs (96 atoms): 243 to 528 s each on 16 vCPUs (AMD EPYC).", "levels of the glass in our DFT code, once with HSE06 and twice with dielectric-dependent PBE0, 6 runs (96 atoms): 219 to 619 s each on 16 vCPUs (AMD EPYC, Intel Xeon).", "melt and quench of the insulator on the channel with PET-MAD, 10 runs (286 atoms): 1,297 to 4,021 s each on 16 vCPUs (AMD EPYC).", "r²SCAN relaxation of the stack in our DFT code, 10 runs (376 atoms): 356 to 1,114 s each on 16 vCPUs (AMD EPYC, Intel Xeon)."]}